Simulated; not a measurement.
{"formula": "SrSnOSe", "space_group": "Pnma", "property": "refractive index and optical absorption", "method": {"name": "r²SCAN+rVV10 by independent particles, moved to HSE06's gap, without excitons, local fields, phonons or spin–orbit coupling", "program": "dft", "known_error": "In our tests on 54 crystals with direct gaps over 1.2 eV, it missed the refractive index measured below the gap by 3% on average, while Abbe numbers were about a quarter too high, and absorption near the edge was often only half the measured."}, "notes": ["Local fields would lower the index and the absorption most for light polarised perpendicular to its layers. In our tests on four layered semiconductors, that index less the one within the layers was 0.2 to 0.6 too high, so a large birefringence may be half the real one, and a small one many times too small or of the wrong sign.", "The onsets share the error of HSE06's gap. In our tests on 150 semiconductors to which it gave 1 to 4 eV, HSE06 missed the measured gap by 0.3 eV on average, and was up to about 1 eV too narrow in ionic ones.", "The remaining notes are on the crystal's structure and ground state.", "The gap in r²SCAN+rVV10 is typically 20 to 30% too narrow, by our tests."], "caution": "Some of these results are doubtful; see the notes after them.", "structure": {"cell": {"a": 7.417, "b": 3.99, "c": 12.97}, "sites": [["Sr", "4c", 0.1883, 0.25, 0.0623], ["Sn", "4c", 0.1815, 0.25, 0.7917], ["O", "4c", 0.4944, 0.25, 0.5951], ["Se", "4c", 0.123, 0.25, 0.3866]], "relaxed_in": "r²SCAN+rVV10", "starting_structure": "a calculated one from the Open Quantum Materials Database"}, "values": {"refractive_index_at_long_wavelengths": 2.55, "electronic_permittivity": 6.51, "refractive_index_at_589_nm": 2.87, "refractive_index_at_589_nm_by_polarisation": {"along a": 2.76, "along b": 3.07, "along c": 2.77}, "birefringence_at_long_wavelengths": 0.252, "birefringence_at_589_nm": 0.31, "abbe_number": null, "onset_of_direct_absorption_at_1_per_μm_eV": 2.31, "onset_above_band_gap_eV": 0.27, "onset_of_direct_absorption_at_10_per_μm_eV": 2.83, "direct_absorption_at_589_nm_per_μm": 0.46, "efficiency_of_an_ideal_solar_cell_0.5_μm_thick_by_direct_absorption_percent": 16.4}, "ground_state": {"method": "r²SCAN+rVV10", "program": "dft", "energy_above_hull_meV_per_atom": 116, "magnetic_order": "none"}, "notes_on_the_results": {"notes": ["Every transition is moved up by 0.29 eV, which makes the least direct gap 2.04 eV, as in HSE06. That is also its band gap.", "The transition across r²SCAN+rVV10's least direct gap, at Γ, is allowed: its Kane energy 2|p|²/m is 1.09 eV, as a mean over polarisations (0.00 along a, 0.00 along b and 3.3 along c).", "Some polarisation reaches 1 per μm at 2.07 eV, and at 2.76 eV all of them do, a spread of 0.69 eV. By axis, it is first reached at 2.43 eV along a, 2.76 eV along b and 2.07 eV along c.", "Up to 9 eV, the mean ε₂, smoothed by 0.1 eV, has peaks of 10 at 4.3 eV and 7.2 at 5.9 eV.", "Light of 589 nm lies above the direct gap, so the index there is the real part of a complex one, which we haven't tested and which can change fast with the wavelength. The mean index rises by 0.3909 from 656 to 486 nm, for an Abbe number of 4.8, which doesn't count, since the crystal absorbs at or near those wavelengths.", "Sunlight (AM1.5G) offers 13.8 mA/cm² above the band gap of 2.04 eV, of which a film 500 nm thick on a mirror, with no reflection at its front, absorbs 10.3. With only the radiative loss of a perfect absorber with that gap, a film's efficiency would be 16.4%.", "Spin–orbit coupling, which is left out, narrows the least direct gap by 0.05 eV, and may move the onsets by as much."]}, "run_times": {"this_property": ["HSE06 single point with band energies (16 atoms, 30 k-points, bands at 8 k-points): 39 s on 16 vCPUs (AMD EPYC).", "r²SCAN+rVV10 single point with independent-particle optics (16 atoms, 48 k-points, 24-point k-mesh for the optics, 183 bands, k·p interpolation between the k-points): 99 s on 4 vCPUs (AMD EPYC).", "r²SCAN+rVV10 single point with independent-particle optics (16 atoms, 48 k-points, 1 k-point for the optics, 48 empty bands): 34 s on 4 vCPUs (AMD EPYC).", "Together these used 19 vCPU-minutes."]}}